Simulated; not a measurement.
{"formula": "MnNi2Zn2", "space_group": "C2/m", "property": "electric field gradients and quadrupole couplings", "method": {"name": "r²SCAN", "program": "our DFT code", "known_error": "In our tests on 74 crystals, none a known magnet or with a U, 83 quadrupole couplings lay typically 10% from the measured ones, but small ones can be far off, and in four salts with nearly degenerate d orbitals Fe's Mössbauer splittings were mostly 1.6 to 3 times too large."}, "notes": ["The gradients are for atoms at rest. Vzz is the tensor's principal value of largest size. A coupling is the size of eQVzz/h, for the isotope's tabulated quadrupole moment Q (Stone, IAEA, INDC(NDS)-0833, 2021).", "The gradient at Ni is less sure than the known error says. In our repeats of gradients over 0.3 × 10²¹ V/m² that passed our other checks, our DFT code's and VASP's sizes differed by over a quarter at 17 of 48 sites of Ni and 12 of 44 of Ir, against 4% of all others.", "The gradients are those of the magnetic state, whose order, uneven filling of the orbitals or slight distortion can give a site a gradient or an asymmetry that the structure's symmetry forbids. Where it makes a site's atoms differ, the largest is given. An NQR line leaves out the hyperfine field of that order, which would split it.", "The remaining notes are on the crystal's structure and ground state.", "r²SCAN can give a metal moments that are too large, or that the real one lacks, and can choose the wrong order."], "caution": "Some of these results are doubtful; see the notes after them.", "values": {"sites": {"Mn": {"Vzz_1e21_V_per_m2": 3.23, "asymmetry": 0.09, "Vzz_axis": "at 74° to its shortest bond (to Ni)", "isotope": "55Mn", "quadrupole_coupling_size_MHz": 25.7, "highest_NQR_line_MHz": 7.71}, "Ni": {"Vzz_1e21_V_per_m2": 0.82, "asymmetry": 0.62, "isotope": "61Ni", "quadrupole_coupling_size_MHz": 3.21, "highest_NQR_line_MHz": 1.7}, "Zn": {"Vzz_1e21_V_per_m2": -1.54, "asymmetry": 0.49, "isotope": "67Zn", "quadrupole_coupling_size_MHz": 4.55, "highest_NQR_line_MHz": 1.31}}}, "structure": {"cell": {"a": 7.833, "b": 3.718, "c": 5.516, "beta": 130.89}, "sites": [["Mn", "2a", 0, 0, 0], ["Ni", "4i", 0.4054, 0, 0.203], ["Zn", "4i", 0.1996, 0, 0.6131]], "relaxed_in": "r²SCAN", "starting_structure": "a calculated one from the Alexandria database"}, "ground_state": {"method": "r²SCAN", "program": "our DFT code", "energy_above_hull_meV_per_atom": 48, "magnetic_order": "ferromagnetic"}, "notes_on_the_results": {"notes": ["By Löwdin's projections, Mn's d orbitals hold 5.74 electrons, and dxy + dx²−y² − (dxz + dyz)/2 − dz² is +0.04, with z along the axis of Vzz. These counts move charge from anions to cations, so they compare only between sites with like neighbours, and to about 0.03 electron. A positive imbalance makes Vzz more positive, but uneven p orbitals, which aren't counted, often outweigh it.", "At Ni and Zn, a coarser mesh of k-points may change the gradient by up to a quarter, or by 0.04 × 10²¹ V/m² where it is small."]}, "run_times": {"this_property": ["Our DFT code, r²SCAN single point with electric field gradients, 2 runs (5 atoms, spin-polarised): 58 s (3,072 k-points) and 1.9 min (6,528 k-points) on 16 vCPUs (AMD EPYC).", "Our DFT code, r²SCAN single point (5 atoms, 1,440 k-points, spin-polarised): 39 s on 16 vCPUs (AMD EPYC).", "Together these used 55 vCPU-minutes."]}}